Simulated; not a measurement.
{"formula": "C18H14O2S2", "space_group": "P-1", "property": "effective masses", "method": {"name": "r²SCAN+rVV10 without spin–orbit coupling or phonons, as the bare bands' conductivity masses, averaged over each edge's carriers at 300 K", "program": "The DFT code and BoltzTraP2 26.3.1", "known_error": "We have no test on crystals of molecules, whose masses depend strongly on the functional, and whose real carriers often hop as small polarons."}, "notes": ["A carrier's mass is the harmonic mean over directions.", "The distance to the next band is the least at one k-point, among the states within 0.1 eV of the edge.", "Coordinates of k are in the reciprocal axes of the conventional cell."], "caution": "Some of these results are doubtful; see the notes after them.", "structure": {"cell": {"a": 3.784, "b": 9.793, "c": 10.636, "alpha": 112.28, "beta": 91.45, "gamma": 93.22}, "sites": [["C", "2i", 0.0198, 0.4229, 0.4742], ["C", "2i", 0.0629, 0.8275, 0.7053], ["C", "2i", 0.0674, 0.9116, 0.252], ["C", "2i", 0.1084, 0.0736, 0.8584], ["C", "2i", 0.1031, 0.6729, 0.6517], ["C", "2i", 0.1807, 0.9282, 0.8343], ["C", "2i", 0.1816, 0.646, 0.1652], ["C", "2i", 0.1982, 0.784, 0.2645], ["C", "2i", 0.3399, 0.5302, 0.1935], ["H", "2i", 0.0597, 0.6223, 0.065], ["H", "2i", 0.1809, 0.1679, 0.9517], ["H", "2i", 0.1603, 0.3801, 0.5405], ["H", "2i", 0.2429, 0.6329, 0.7203], ["H", "2i", 0.3175, 0.8924, 0.9059], ["H", "2i", 0.3292, 0.7996, 0.3619], ["H", "2i", 0.4524, 0.5652, 0.2997], ["O", "2i", 0.3584, 0.4021, 0.1135], ["S", "2i", 0.1356, 0.0821, 0.3857]], "relaxed_in": "r²SCAN+rVV10", "starting_structure": "a measured one from the Crystallography Open Database"}, "values": {"electron_mass_mₑ": 1.5, "electron_masses_by_direction_mₑ": {"at 15° from the normal to the ac plane": 0.66, "at 6° from the normal to the bc plane": 2.9, "at 12° from c": 11}, "electron_density_of_states_mass_mₑ": 3.7, "effective_density_of_conduction_states_at_300_K_per_cm3": 1.8e+20, "conduction_bottom_at": "near k = (−0.5, 0.3, 0.07)", "distance_to_the_next_conduction_band_eV": 0.53, "hole_mass_mₑ": 2.5, "hole_masses_by_direction_mₑ": {"at 34° from [1−1−1]": 1.2, "at 34° from [111]": 2.9, "at 12° from c": 41}, "hole_density_of_states_mass_mₑ": 3.7, "effective_density_of_valence_states_at_300_K_per_cm3": 1.8e+20, "valence_top_at": "Γ", "distance_to_the_next_valence_band_eV": 0.95}, "ground_state": {"method": "r²SCAN+rVV10", "program": "dft", "energy_above_hull_meV_per_atom": 237, "magnetic_order": "none"}, "notes_on_the_results": {"notes": ["A check of the slopes at some points suggests that the interpolation makes the holes about 8% too heavy.", "The remaining notes are on the crystal's structure and ground state.", "Its volume ends 8% smaller than in the measured structure from which it began. The calculation leaves out thermal and zero-point expansion.", "In our tests on crystals of molecules, so narrow a gap in r²SCAN+rVV10 was typically 25 to 40% narrower than HSE06's, which may itself be too narrow."]}, "run_times": {"this_property": ["r²SCAN+rVV10 single point with band energies, 6 runs (36 atoms, 72 k-points): from 9 s (bands at 1 k-point) to 23 s (bands at 320 k-points) on 16 vCPUs (AMD EPYC), summing to 1.7 min.", "BoltzTraP2, band interpolation and Boltzmann transport (36 atoms, 2 bands, 603 irreducible k-points): 8 s on 4 vCPUs (AMD EPYC).", "Together these used 28 vCPU-minutes."]}}